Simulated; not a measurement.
{"series": "Core levels after adsorption of water and the alcohols, ROH, on aminated monoclinic HfO₂(001), with 3.8 bridging NH₂ and 3.8 bridging OH per nm²", "what_changes": "the group R", "about": "These values are gathered from the members' own records, and the series may have further members that aren't given here. A pair of members is compared in the methods that have both. The methods disagree on it if two put it in opposite orders, each by more than any stated margin, and it's otherwise too close to tell if one is within that margin. Signs are counted likewise. A percentage is null where the mean size is within the margin. Agreement between methods doesn't show that they're right.", "quantities": [{"quantity": "O 1s binding energy from the clean face's vacuum level, in eV", "methods_and_checks": ["Plane-wave PAW DFT in VASP 6.6.1, as the difference of total energies with and without a core hole, corrected on a surface for the hole's periodic images. Each functional takes the same structure, which r²SCAN+rVV10 in our DFT code relaxed, mostly from a learned potential's proposal. Each element's binding energies are tied to one measured line, so the functionals' agreement on their size shows little, and it's their changes between members that test them. The runs have a frozen core, and on our test molecules r²SCAN's 2p shifts of Al, Si, P and S were on average 6 to 7% larger than all-electron PySCF's, by up to 0.6 eV, and some metals' were off by as large a share or more. A small shift whose initial- and final-state parts nearly cancel can be off by a larger one. A member with unlike atoms of an element gives the sort that its note names. Unless the quantity names an element, that atom can be of another element from one member to the next, as the one that binds comes first. Outside metals each face has its own zero, its vacuum level, so a change of binding energy between faces includes that of their potentials, and spectra wouldn't show it as it stands. Members can differ in their site and coverage, and their own records have the known errors."], "members": [{"member": "H2O", "note": "1s of O in H2O, bonded to 2 H, and to Hf of the surface; its sort is unchecked against measurements", "r²SCAN": 538.63, "HSE06": 538.64, "PBEsol": 538.51}, {"member": "MeOH", "note": "1s of O in MeOH, bonded to H and C, and to Hf of the surface; its sort is unchecked against measurements", "r²SCAN": 538.15, "HSE06": 538.16, "PBEsol": 538.14}, {"member": "EtOH", "note": "1s of O in EtOH, bonded to H and C, and to Hf of the surface; its sort is unchecked against measurements", "r²SCAN": 537.94, "HSE06": 537.95, "PBEsol": 537.93}, {"member": "iPrOH", "note": "1s of O in iPrOH, bonded to H and C, and to Hf of the surface; its sort is unchecked against measurements", "r²SCAN": 537.7, "HSE06": 537.72, "PBEsol": 537.7}], "agreement": {"margin": 0.1, "all methods": {"on_each_member's_sign": {"agree": 4, "disagree": 0}, "on_each_pair's_order": {"agree": 6, "disagree": 0}}, "HSE06 against r²SCAN": {"on_each_member's_sign": {"agree": 4, "disagree": 0}, "on_each_pair's_order": {"agree": 6, "disagree": 0}, "mean_difference": 0.0125, "mean_absolute_difference_as_percent_of_the_mean_size": 0.0, "mean_absolute_difference_in_changes_between_members_as_percent_of_their_mean_size": 1.0}, "PBEsol against r²SCAN": {"on_each_member's_sign": {"agree": 4, "disagree": 0}, "on_each_pair's_order": {"agree": 6, "disagree": 0}, "mean_difference": -0.035, "mean_absolute_difference_as_percent_of_the_mean_size": 0.0, "mean_absolute_difference_in_changes_between_members_as_percent_of_their_mean_size": 12.0}}}, {"quantity": "shift of the named atom's line from the free molecule's, in eV", "methods_and_checks": ["Plane-wave PAW DFT in VASP 6.6.1, as the difference of total energies with and without a core hole, corrected on a surface for the hole's periodic images. Each functional takes the same structure, which r²SCAN+rVV10 in our DFT code relaxed, mostly from a learned potential's proposal. Each element's binding energies are tied to one measured line, so the functionals' agreement on their size shows little, and it's their changes between members that test them. The runs have a frozen core, and on our test molecules r²SCAN's 2p shifts of Al, Si, P and S were on average 6 to 7% larger than all-electron PySCF's, by up to 0.6 eV, and some metals' were off by as large a share or more. A small shift whose initial- and final-state parts nearly cancel can be off by a larger one. A member with unlike atoms of an element gives the sort that its note names. Unless the quantity names an element, that atom can be of another element from one member to the next, as the one that binds comes first. Outside metals each face has its own zero, its vacuum level, so a change of binding energy between faces includes that of their potentials, and spectra wouldn't show it as it stands. Members can differ in their site and coverage, and their own records have the known errors."], "members": [{"member": "H2O", "note": "1s of O in H2O, bonded to 2 H, and to Hf of the surface; counted from free H2O's O bonded to 2 H; its sort is unchecked against measurements", "r²SCAN": -1.27, "HSE06": -1.26, "PBEsol": -1.39}, {"member": "MeOH", "note": "1s of O in MeOH, bonded to H and C, and to Hf of the surface; counted from free MeOH's O bonded to H and C; its sort is unchecked against measurements", "r²SCAN": -0.95, "HSE06": -0.94, "PBEsol": -1.04}, {"member": "EtOH", "note": "1s of O in EtOH, bonded to H and C, and to Hf of the surface; counted from free EtOH's O bonded to H and C; its sort is unchecked against measurements", "r²SCAN": -0.83, "HSE06": -0.81, "PBEsol": -0.91}, {"member": "iPrOH", "note": "1s of O in iPrOH, bonded to H and C, and to Hf of the surface; counted from free iPrOH's O bonded to H and C; its sort is unchecked against measurements", "r²SCAN": -0.79, "HSE06": -0.77, "PBEsol": -0.87}], "agreement": {"margin": 0.1, "all methods": {"on_each_member's_sign": {"agree": 4, "disagree": 0}, "on_each_pair's_order": {"agree": 5, "disagree": 0, "too_close_to_tell": 1}}, "HSE06 against r²SCAN": {"on_each_member's_sign": {"agree": 4, "disagree": 0}, "on_each_pair's_order": {"agree": 5, "disagree": 0, "too_close_to_tell": 1}, "mean_difference": 0.015, "mean_absolute_difference_as_percent_of_the_mean_size": 1.6, "mean_absolute_difference_in_changes_between_members_as_percent_of_their_mean_size": 2.6}, "PBEsol against r²SCAN": {"on_each_member's_sign": {"agree": 4, "disagree": 0}, "on_each_pair's_order": {"agree": 5, "disagree": 0, "too_close_to_tell": 1}, "mean_difference": -0.0925, "mean_absolute_difference_as_percent_of_the_mean_size": 9.6, "mean_absolute_difference_in_changes_between_members_as_percent_of_their_mean_size": 8.3}}}, {"quantity": "shift from the substrate's own line, of a surface atom that the species has changed, in eV", "methods_and_checks": ["Plane-wave PAW DFT in VASP 6.6.1, as the difference of total energies with and without a core hole, corrected on a surface for the hole's periodic images. Each functional takes the same structure, which r²SCAN+rVV10 in our DFT code relaxed, mostly from a learned potential's proposal. Each element's binding energies are tied to one measured line, so the functionals' agreement on their size shows little, and it's their changes between members that test them. The runs have a frozen core, and on our test molecules r²SCAN's 2p shifts of Al, Si, P and S were on average 6 to 7% larger than all-electron PySCF's, by up to 0.6 eV, and some metals' were off by as large a share or more. A small shift whose initial- and final-state parts nearly cancel can be off by a larger one. A member with unlike atoms of an element gives the sort that its note names. Unless the quantity names an element, that atom can be of another element from one member to the next, as the one that binds comes first. Outside metals each face has its own zero, its vacuum level, so a change of binding energy between faces includes that of their potentials, and spectra wouldn't show it as it stands. Members can differ in their site and coverage, and their own records have the known errors."], "members": [{"member": "H2O", "note": "4f7/2 of surface Hf bonded to 5 O and N, and to O of the species; its sort is unchecked against measurements", "r²SCAN": -0.12, "HSE06": -0.12, "PBEsol": -0.11}, {"member": "MeOH", "note": "4f7/2 of surface Hf bonded to 5 O and N, and to O of the species; its sort is unchecked against measurements", "r²SCAN": -0.14, "HSE06": -0.14, "PBEsol": -0.13}, {"member": "EtOH", "note": "4f7/2 of surface Hf bonded to 5 O and N, and to O of the species; its sort is unchecked against measurements", "r²SCAN": -0.15, "HSE06": -0.15, "PBEsol": -0.15}, {"member": "iPrOH", "note": "4f7/2 of surface Hf bonded to 5 O and N, and to O of the species; its sort is unchecked against measurements", "r²SCAN": -0.15, "HSE06": -0.14, "PBEsol": -0.14}], "agreement": {"margin": 0.1, "all methods": {"on_each_member's_sign": {"agree": 4, "disagree": 0}, "on_each_pair's_order": {"agree": 0, "disagree": 0, "too_close_to_tell": 6}}, "HSE06 against r²SCAN": {"on_each_member's_sign": {"agree": 4, "disagree": 0}, "on_each_pair's_order": {"agree": 0, "disagree": 0, "too_close_to_tell": 6}, "mean_difference": 0.0025, "mean_absolute_difference_as_percent_of_the_mean_size": 1.8, "mean_absolute_difference_in_changes_between_members_as_percent_of_their_mean_size": null}, "PBEsol against r²SCAN": {"on_each_member's_sign": {"agree": 4, "disagree": 0}, "on_each_pair's_order": {"agree": 0, "disagree": 0, "too_close_to_tell": 6}, "mean_difference": 0.0075, "mean_absolute_difference_as_percent_of_the_mean_size": 5.4, "mean_absolute_difference_in_changes_between_members_as_percent_of_their_mean_size": null}}}, {"quantity": "C 1s binding energy from the clean face's vacuum level, in eV", "methods_and_checks": ["Plane-wave PAW DFT in VASP 6.6.1, as the difference of total energies with and without a core hole, corrected on a surface for the hole's periodic images. Each functional takes the same structure, which r²SCAN+rVV10 in our DFT code relaxed, mostly from a learned potential's proposal. Each element's binding energies are tied to one measured line, so the functionals' agreement on their size shows little, and it's their changes between members that test them. The runs have a frozen core, and on our test molecules r²SCAN's 2p shifts of Al, Si, P and S were on average 6 to 7% larger than all-electron PySCF's, by up to 0.6 eV, and some metals' were off by as large a share or more. A small shift whose initial- and final-state parts nearly cancel can be off by a larger one. A member with unlike atoms of an element gives the sort that its note names. Unless the quantity names an element, that atom can be of another element from one member to the next, as the one that binds comes first. Outside metals each face has its own zero, its vacuum level, so a change of binding energy between faces includes that of their potentials, and spectra wouldn't show it as it stands. Members can differ in their site and coverage, and their own records have the known errors."], "members": [{"member": "MeOH", "note": "1s of C in MeOH, bonded to 3 H and O; its sort is unchecked against measurements", "r²SCAN": 291.81, "HSE06": 291.87, "PBEsol": 291.68}, {"member": "EtOH", "note": "1s of C in EtOH, bonded to 2 H, O and C; its sort is unchecked against measurements", "r²SCAN": 291.78, "HSE06": 291.85, "PBEsol": 291.69}, {"member": "iPrOH", "note": "1s of C in iPrOH, bonded to H, O and 2 C; its sort is unchecked against measurements", "r²SCAN": 291.75, "HSE06": 291.84, "PBEsol": 291.71}], "agreement": {"margin": 0.1, "all methods": {"on_each_member's_sign": {"agree": 3, "disagree": 0}, "on_each_pair's_order": {"agree": 0, "disagree": 0, "too_close_to_tell": 3}}, "HSE06 against r²SCAN": {"on_each_member's_sign": {"agree": 3, "disagree": 0}, "on_each_pair's_order": {"agree": 0, "disagree": 0, "too_close_to_tell": 3}, "mean_difference": 0.0733, "mean_absolute_difference_as_percent_of_the_mean_size": 0.0, "mean_absolute_difference_in_changes_between_members_as_percent_of_their_mean_size": null}, "PBEsol against r²SCAN": {"on_each_member's_sign": {"agree": 3, "disagree": 0}, "on_each_pair's_order": {"agree": 0, "disagree": 0, "too_close_to_tell": 3}, "mean_difference": -0.0867, "mean_absolute_difference_as_percent_of_the_mean_size": 0.0, "mean_absolute_difference_in_changes_between_members_as_percent_of_their_mean_size": null}}}]}